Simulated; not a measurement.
{"formula": "Cu3Si", "space_group": "Pmmm", "property": "relaxed structure and formation energy", "method": {"name": "r²SCAN", "program": "dft", "known_error": "On alloys and other crystals with few anions or none in our tests, it missed measured formation enthalpies by 0.05 eV per atom and volumes by 1.5% on average. Its competing phases and elements may have used any of our builds. Put on one zero, their energies agreed within 0.13 meV per atom in nine of ten, but about one magnetic run in fifty ended in another state."}, "notes": ["A learned potential took the relaxation's first steps, and DFT finished it. No distortion of lower symmetry was looked for, except any that an order of spins or orbitals brings, so the crystal may be unstable against one.", "The hull is built from a list of measured and predicted phases of these elements, in the same method. Most of those were relaxed by a learned potential and then loosely by DFT, which in a few left the potential's cell as it was.", "In our tests the cohesive energies of 22 transition metals missed by 0.4 eV per atom on average, and a compound carries its elements' errors in proportion.", "The states at the Fermi level are averaged over about 0.1 eV.", "A label such as Cu1 counts that element's sites, in the structure's order.", "The formation energy is relative to fcc Cu and diamond Si."], "values": {"formation_energy_eV_per_atom": 0.017, "energy_above_hull_meV_per_atom": 93, "cohesive_energy_eV_per_atom": 4.07, "band_gap_eV": 0.0, "states_at_fermi_level_per_eV_per_atom": 0.31, "unenhanced_sommerfeld_coefficient_mJ_per_K2_per_mol_of_atoms": 0.73, "density_g_per_cm3": 7.72, "volume_Å3_per_atom": 11.76, "magnetic_order": "none", "dimensions_of_bonding": 3, "is_polar": false, "nearest_neighbours_Å": {"Cu–Cu": 2.49, "Cu–Si": 2.5}, "neighbours": {"Cu1": "2 Si at 2.50 Å and 10 Cu (8 at 2.55 and 2 at 2.62 Å) [cuboctahedron]", "Cu2": "8 Cu at 2.49 to 2.62 Å and 4 Si at 2.55 Å [cuboctahedron]", "Si": "10 Cu (2 at 2.50 and 8 at 2.55 Å) and 2 Si at 2.62 Å [cuboctahedron]"}, "lowest_mixture_of_other_formulas": [{"formula": "Cu4Si", "space_group": "P2_13", "share_of_atoms": 0.938, "formation_energy_eV_per_atom": -0.081, "structure_is_from": "our own calculations"}, {"formula": "Si", "share_of_atoms": 0.062}], "energy_above_that_mixture_meV_per_atom": 93}, "measured": ["Measured on Cu3Si (phase not stated): formation enthalpy -13.6 kJ/mol."], "structure": {"cell": {"a": 2.615, "b": 3.599, "c": 4.999}, "sites": [["Cu", "1a", 0, 0, 0], ["Cu", "2t", 0.5, 0.5, 0.2511], ["Si", "1c", 0, 0, 0.5]], "relaxed_in": "r²SCAN", "before_relaxation": {"source": "a calculated one from the Alexandria database", "space_group": "Pmmm", "cell": {"a": 2.655, "b": 3.621, "c": 5.081}, "sites": [["Cu", "1a", 0, 0, 0], ["Cu", "2t", 0.5, 0.5, 0.2524], ["Si", "1c", 0, 0, 0.5]]}}, "notes_on_the_results": {"notes": ["Another structure of this formula, one built by analogy in space group Pmmn, lies 81 meV per atom below the crystal. That structure has a formation energy of −0.063 eV per atom and 11.6 Å³ per atom, and is listed with 8 atoms in its primitive cell. On its own mesh of k-points, that structure's gap is zero in r²SCAN.", "No lower state came from starting with parallel spins."]}, "run_times": {"relaxation_and_ground_state": ["The learned potential PET-MAD, first guess at the structure, which DFT may not use (4 atoms): 11 s on 4 vCPUs (AMD EPYC).", "r²SCAN single point, 4 runs (4 atoms): from 4 s (630 k-points, light settings) to 8 s (630 k-points, spin-polarised, light settings) on 4 vCPUs (AMD EPYC), summing to 26 s.", "r²SCAN relaxation (4 atoms, 792 k-points, 7 steps): 13 s on 4 vCPUs (AMD EPYC).", "r²SCAN relaxation (4 atoms, 4,480 k-points, 7 steps): 19 s on 16 vCPUs (AMD EPYC).", "r²SCAN single point with band energies (4 atoms, 880 k-points, bands at 695 k-points): 15 s on 4 vCPUs (AMD EPYC).", "Together these used 9.4 vCPU-minutes."]}}